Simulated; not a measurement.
{"formula": "Na9U3Si4O20F2", "space_group": "P2/m", "property": "band gap", "method": {"name": "HSE06, without phonons or spin–orbit coupling", "program": "dft", "known_error": "We have no test on such magnets, and in our tests on four magnetic dioxides of actinides HSE06 missed the measured gap by 0.3 eV on average."}, "notes": ["HSE06 with spin–orbit coupling isn't set up here for magnets.", "Spin–orbit coupling, which is left out, splits a partly filled f shell, and may change this gap markedly.", "Coordinates of k are in the reciprocal axes of the conventional cell.", "The remaining notes are on the crystal's structure and ground state.", "The ground state's moments on uranium are the spins alone, without the orbital moments that spin–orbit coupling brings. The real moments on uranium, and their order, may be quite different, or they may vanish.", "The ground state's band edges weren't searched for again with spin–orbit coupling, so its gap with that may be too wide. The ground state's two gaps alone don't show whether spin–orbit coupling has inverted the bands.", "r²SCAN+U can choose the wrong magnetic order, or give one to a crystal that really has none."], "caution": "The crystal's structure or ground state is in some doubt; see the notes after the results.", "structure": {"cell": {"a": 5.866, "b": 7.391, "c": 11.811, "beta": 95.08}, "sites": [["Na", "1a", 0, 0, 0], ["Na", "2j", 0.5, 0.248, 0], ["Na", "2k", 0, 0.2725, 0.5], ["Na", "2l", 0.5, 0.274, 0.5], ["Na", "2n", 0.2822, 0.5, 0.7209], ["U", "1b", 0, 0.5, 0], ["U", "2m", 0.2878, 0, 0.713], ["Si", "4o", 0.2022, 0.2828, 0.2366], ["O", "2m", 0.2638, 0, 0.5545], ["O", "2m", 0.3154, 0, 0.8706], ["O", "2n", 0.1938, 0.5, 0.2597], ["O", "2n", 0.2612, 0.5, 0.9137], ["O", "4o", 0.0115, 0.2059, 0.6984], ["O", "4o", 0.1745, 0.2517, 0.1013], ["O", "4o", 0.4481, 0.2158, 0.297], ["F", "2n", 0.2555, 0.5, 0.5334]], "relaxed_in": "r²SCAN+U (U = 1 eV on uranium)", "starting_structure": "a calculated one from the Materials Project"}, "values": {"band_gap_eV": 2.01, "gap_type": "direct", "valence_top_at": "Γ", "conduction_bottom_at": "Γ", "least_direct_gap_eV": 2.01, "band_gap_with_spin_orbit_eV": null, "sizes_of_the_largest_moments_within_atomic_spheres_μB": {"U": 0.78}}, "ground_state": {"method": "r²SCAN+U", "program": "dft", "energy_above_hull_meV_per_atom": 0, "band_gap_eV": 0.67, "band_gap_with_spin_orbit_eV": 0.41, "magnetic_order": "ferromagnetic", "kind_of_order_is_decided_in_this_method": false}, "notes_on_the_results": {"notes": ["Both edges belong to the majority spin.", "The valence bands are as high at the zone-boundary point k = (0.5, 0, −0.5), to within 0.01 eV.", "The remaining notes are on the crystal's structure and ground state.", "The magnetic order is undecided, since the lowest states are too close to rank with confidence."]}, "run_times": {"this_property": ["HSE06 single point with band energies (38 atoms, 18 k-points, bands at 7 k-points, spin-polarised): 16 min on 16 vCPUs (AMD EPYC).", "HSE06 single point with band energies (38 atoms, 18 k-points, bands at 7 k-points, spin-polarised): 4.3 min on 32 vCPUs (AMD EPYC).", "PBEsol+U single point, 2 runs (38 atoms, 6 k-points, spin-polarised): 34 to 39 s each on 4 vCPUs (AMD EPYC).", "PBEsol+U search for the lowest filling of the orbitals (38 atoms, 6 k-points, spin-polarised, light settings): 3.4 min on 4 vCPUs (AMD EPYC).", "Together these used 6.9 vCPU-hours."]}}